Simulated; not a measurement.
{"formula": "Au(NO2)(NO3)4", "space_group": "P2_1/c", "property": "orbital make-up of the electronic states", "method": {"name": "r²SCAN+rVV10, with Löwdin's projections of the states", "program": "our DFT code", "known_error": "In our tests on 61 crystals, our DFT code and VASP agreed within 0.05 eV on a centre and 1 point on a share nine times in ten, but another choice of orbitals often changes a share by 10 to 60% of itself, and typically moves a centre by 0.1 eV, or by 0.3 for an early metal's d and 0.7 for a metal's p."}, "notes": ["Our DFT code projects the states on free atoms' orbitals, made orthogonal by Löwdin's method, and our own script averages over energy, so counts and shares are approximate.", "A shell's centre is the mean energy of the middle 80% of its filled states, over all its element's atoms, and its marks are the means around their 10% and 90% points. Its count includes its share of the bonds, so a formally empty shell has one too.", "Energies are from the valence-band top, and states are counted down to −12 eV. A shell may have gaps between its marks, so its centre is a mean and needn't be a level. Weight in a distant band can pull a mark far out, and the centre too.", "The shares of the highest filled and the lowest empty state are means over any states that are degenerate with them. Those within 0.3 eV can differ, since a flatter band nearby can outweigh that state.", "The rest of the states lies in shells that aren't named, such as most elements' outer s, or in no orbital, as between the atoms. Most metals' empty p shells aren't projected on, so their neighbours' counts and shares take in part of that weight.", "These states are calculated without spin–orbit coupling, which would split Au 5d.", "The remaining notes are on the crystal's structure and ground state.", "In a crystal of molecules, the gap in r²SCAN+rVV10 was typically 35 to 45% narrower than by G₀W₀ in our tests."], "caution": "Some of these results are doubtful; see the notes after them.", "structure": {"cell": {"a": 7.576, "b": 7.982, "c": 9.158, "beta": 118.59}, "sites": [["Au", "2a", 0, 0, 0], ["N", "2d", 0.5, 0, 0.5], ["N", "4e", 0.1372, 0.0707, 0.767], ["N", "4e", 0.3094, 0.744, 0.6426], ["O", "4e", 0.0233, 0.5447, 0.1967], ["O", "4e", 0.1758, 0.1124, 0.9223], ["O", "4e", 0.2269, 0.1562, 0.714], ["O", "4e", 0.2375, 0.6118, 0.689], ["O", "4e", 0.2477, 0.7317, 0.9946], ["O", "4e", 0.3879, 0.0983, 0.4862], ["O", "4e", 0.4333, 0.6726, 0.2562]], "relaxed_in": "r²SCAN+rVV10", "starting_structure": "a calculated one from the Open Quantum Materials Database"}, "values": {"filled_shells": {"Au 5d": {"electrons_per_atom": 8.9, "centre_eV": -3.3, "lower_mark_eV": -6.6, "upper_mark_eV": -1.0}, "N 2p": {"electrons_per_atom": 1.9, "centre_eV": -8.41, "lower_mark_eV": -11.3, "upper_mark_eV": -6.7}, "O 2p": {"electrons_per_atom": 4.3, "centre_eV": -3.66, "lower_mark_eV": -9.2, "upper_mark_eV": -0.5}}, "shares_within_0.3_eV_of_the_valence_band_top_percent": {"O 2p": 92, "Au 5d": 6, "the rest": 2}, "shares_within_0.3_eV_of_the_conduction_band_bottom_percent": {"O 2p": 55, "N 2p": 31, "Au 5d": 11, "the rest": 2}, "shares_of_the_highest_filled_state_percent": {"O 2p": 85, "Au 5d": 11, "the rest": 4}, "shares_of_the_lowest_empty_state_percent": {"O 2p": 54, "N 2p": 29, "Au 5d": 14, "the rest": 3}}, "ground_state": {"method": "r²SCAN+rVV10", "program": "our DFT code", "energy_above_hull_meV_per_atom": 0, "magnetic_order": "none"}, "notes_on_the_results": {"notes": ["What a shell has below the lowest energy that is counted, as in the 2s bands of N, O and F, is left out, so its count can be short. That limit may run through a band here, so the marks and centres of N 2p may depend on it."]}, "run_times": {"this_property": ["Our DFT code, r²SCAN+rVV10 single point with density of states (40 atoms, 48 k-points, 392-point k-mesh for the density of states): 1.7 min on 16 vCPUs (Intel Xeon)."]}}